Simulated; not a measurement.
{"molecule": "BeH2", "what": "The cross section and rate for the ionisation of beryllium dihydride by electrons, with its polarisability, in the gas", "formula": "H2Be", "about": "Each species is calculated as one molecule in vacuum, in its lowest form found. Molecules are chosen to fill series, and some have never been made.", "series": ["The ions of MH2, in the gas", "The ions of BeX2, in the gas"], "method": {"structure": "The lowest form found of the neutral, a singlet, from starts that the learned potential OrbMol-v2 proposed. It was relaxed in ωB97X-D3(BJ), in PySCF.", "cross_section": "The binary-encounter-Bethe (BEB) model of Kim and Rudd (Phys. Rev. A 50, 3954), a formula with no fitted constant, on the binding and kinetic energies of Hartree–Fock orbitals from PySCF 2.15.1. Those are in def2-TZVP. The level with the largest share (100%) of the orbital that ωB97X-D3(BJ)'s ion lacks is moved to ωB97M-V's vertical ionisation energy, as is any that lies above that, and the others keep Hartree–Fock's energies, which are often too deep. The rates depend strongly on those levels, so they're rougher than the peak. It's the total over all the ions that a collision gives, but leaves out excitation followed by autoionisation. Orbitals of like energies are listed together.", "on_G₀W₀'s_levels": "The same sum, on ωB97X-D3(BJ)'s orbitals in that basis, with their binding energies from PySCF's G₀W₀ (density-fitted, by analytic continuation), and with no level moved. Each estimates a band of the photoelectron spectrum, without spin–orbit coupling, though beyond about 20 eV a real band often breaks up into satellites. Levels that DFT puts deeper than 40 eV only keep DFT's energies, and are marked so. A level's make-up is Löwdin's, in the free atoms' orbitals.", "dipole_and_polarisability": "ωB97M-V without its VV10 term, in PySCF, with all electrons in x2c-TZVPPall and diffuse functions. The polarisability is the electronic part alone, from the dipole in small static fields."}, "checks_against_measurements": ["On 13 measured peak cross sections of main-group molecules (etchants, CO2 and halides of Si, Ga, Ge and Sn), BEB on Hartree–Fock's levels is off by a mean of 1.54 Å² (20.6%), and it misses the limits that were set beforehand (20% in values, 50% in their differences, and 85% of those with the right sign). Its mean signed error is -9.8%, and its largest is 3.71 Å². Its differences between related molecules are 38% off, and 10 of the 11 that are clearly not zero have the right sign. On those 13, BEB on G₀W₀'s levels is off by 22.7%, and misses the limits too. On 7 more (alcohols, oxides of nitrogen and C2H2), which are too few to judge, the two are off by 12.5% and 20.6%, or 16.1% and 19.5% with a rough value for SiMe4.", "The rates, and the cross sections away from the peak, aren't checked.", "On 240 measured photoelectron bands up to 20 eV, of 50 small closed-shell molecules with no metal (matched in order), G₀W₀ is off by a mean of 0.24 eV (1.6%) and at most 1.0 eV, which passes the limit of 3% that was set beforehand. On 58 measured first bands of closed shells, many with heavy atoms, G₀W₀ is off by a mean of 0.15 eV (1.3%) and at most 0.5 eV, which passes the limit of 3% that was set beforehand. Radicals' aren't checked.", "On 16 measured polarisabilities (of hydrides, halides, three metallocenes and OsO4), ωB97M-V is off by a mean of 0.31 Å³ (3.6%), which passes the limit of 6% that was set beforehand, as do its trends. It had no case like this one, so this counts as unchecked."], "vertical_ionisation_energy_eV": {"ωB97M-V": 11.93, "PBE0-D3(BJ)": 11.77, "r²SCAN-D4": 11.63, "B2GP-PLYP-D3(BJ)": 11.88, "CCSD(T)": 12.05}, "Hartree–Fock_orbitals_[binding_eV,kinetic_eV,electrons]": [[12.2, 14.3, 2, "moved to the ionisation energy"], [13.3, 15.8, 2], [127.4, 184.1, 2]], "BEB_cross_section_Å²": {"12 eV": 0.009, "15 eV": 0.54, "20 eV": 1.46, "30 eV": 2.47, "50 eV": 2.99, "70 eV": 2.95, "100 eV": 2.7, "200 eV": 1.97, "500 eV": 1.08, "1000 eV": 0.642}, "its_peak": {"eV": 56, "Å²": 3.01}, "BEB_rate_coefficient_for_Maxwellian_electrons_m³_per_s": {"kT = 2 eV": {"value": 6.5e-17, "with_the_methods'_highest_and_lowest_ionisation_energies": [6.1e-17, 7.5e-17]}, "kT = 3 eV": {"value": 6.6e-16, "with_the_methods'_highest_and_lowest_ionisation_energies": [6.3e-16, 7.3e-16]}, "kT = 5 eV": {"value": 4.8e-15, "with_the_methods'_highest_and_lowest_ionisation_energies": [4.6e-15, 5.1e-15]}, "kT = 10 eV": {"value": 2.4e-14, "with_the_methods'_highest_and_lowest_ionisation_energies": [2.4e-14, 2.5e-14]}}, "on_G₀W₀'s_levels": {"G₀W₀_levels_[binding_eV,kinetic_eV,electrons,make-up]": [[12.0, 14.6, 2, "93% H 1s"], [13.2, 16.5, 2, "57% H 1s, 41% Be 2s"], [112.8, 183.7, 2, "99% Be 1s", "DFT's"]], "BEB_cross_section_Å²": {"15 eV": 0.534, "20 eV": 1.45, "30 eV": 2.45, "50 eV": 2.98, "70 eV": 2.94, "100 eV": 2.7, "200 eV": 1.97, "500 eV": 1.09, "1000 eV": 0.645}, "its_peak": {"eV": 56, "Å²": 2.99}, "BEB_rate_coefficient_for_Maxwellian_electrons_m³_per_s": {"kT = 2 eV": 6.4e-17, "kT = 3 eV": 6.5e-16, "kT = 5 eV": 4.7e-15, "kT = 10 eV": 2.4e-14}, "agreement": "Its first level, at 12.01 eV, is 1% above ωB97M-V's vertical ionisation energy. Its peak is within 1% of that on Hartree–Fock's levels, and its rate at kT = 3 eV is 1% below theirs."}, "in_ωB97M-V": {"dipole_moment_D": 0.0, "mean_polarisability_Å³": 3.03}, "atoms_in_ωB97X-D3(BJ)_Å": "Be 0.000 0.000 0.000; H 1.248 -0.128 0.466; H -1.247 0.128 -0.466", "run_times": ["ωB97X-D3(BJ) relaxations of a neutral species, with its vibrations, and its single points in four functionals and with spin–orbit coupling, and its ions at that structure, its Hartree–Fock orbitals and its dipole in small fields, in PySCF (3 atoms): 22 s on 4 vCPUs (AMD EPYC).", "ωB97X-D3(BJ) single points of a neutral and its cation, with the neutral's Hartree–Fock orbitals and G0W0 levels, in PySCF (3 atoms): 6 s on 4 vCPUs (AMD EPYC)."]}